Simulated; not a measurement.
{"material": "amorphous B₆₀N₃₄H₆ at 2.889 g/cm³", "family": "covalent amorphous films", "design": {"base": "B", "second": "N", "second_percent": 34, "third": "H", "third_percent": 6, "fourth": null, "fourth_percent": 0, "packing": 92}, "nominal_atomic_percent": {"B": 60.0, "H": 6.0, "N": 34.0}, "method": "One cell of this glass, which learned potentials quenched from the melt and DFT then relaxed. One cell's values scatter about the glass's. Springs hindered gas molecules from forming while it was hot, and where there is Si they also hinder any O from bonding to C or H. The density is an input. So fast a quench leaves far more dangling bonds than a real film has, and the composition may really crystallise or unmix. VASP then calculated the cells in r²SCAN+rVV10 at one k-point, without spin. A cell counts as relaxed if no force is over 0.15 eV/Å. A learned potential proposes how the ions follow a strain or a field, and directions in which it slides are pinned. That can leave one cell's modulus a fifth too high. The moduli are Voigt's averages, an upper bound. Neighbours are counted within 0.4 Å of the sum of their covalent radii but not across four-membered rings, and their means are over the atoms other than hydrogen. The mean bond length averages each kind of bond's median, and leaves out bonds to hydrogen. The formation energy is from the elements' crystals and molecules, whose runs had their own cutoff and k-meshes, with no correction. The electrons' responses are plain r²SCAN's. The spectrum is of independent electrons on a finer mesh, with the empty bands raised by HSE06's shift. The index is at 633 nm, from ε∞ in a finite field, with that spectrum's dispersion. A defect's absorption can pull a cell's index below √ε∞.", "check_against_measurements": {"summary": "Against measurements on deposited films, at their measured densities, this method's mean error, and its root-mean-square error in a change, were: Young's modulus 15% high and 31% (9 cases, and 4 with no value); index 31% high and 76% (10 cases, and 7 with no value); dielectric constant κ 4% low and 23% (13 cases, and 1 with no value). Over amorphous materials of all sorts, they were 1% high and 2% for 50 bond lengths, and 1% high and 13% for 53 coordination numbers. The index did no better than predicting no change. No formation energy or thermal conductivity was compared.", "properties": {"Young's modulus": {"bar": "missed, with an error in a change of 31%, against a bar of 22% and 143% for predicting no change", "least_change_taken_as_resolved": "37%"}, "dielectric constant κ": {"bar": "missed, with an error in a change of 23%, against a bar of 15% and 40% for predicting no change", "least_change_taken_as_resolved": "27%"}, "mean bond length": {"bar": "missed, with an error in a change of 2.7% among films, against a bar of 2% and 22% for predicting no change", "least_change_taken_as_resolved": "4%"}, "mean coordination number": {"bar": "missed, with an error in a change of 13% (15% among films), against a bar of 10% and 69% for predicting no change", "least_change_taken_as_resolved": "17%"}}, "failed": {"refractive index": "an error in a change of 76%, against a bar of 3.5% and 18% for predicting no change"}}, "atoms_in_the_cell": {"B": 64, "H": 6, "N": 36}, "density_g_per_cm3": 2.889, "youngs_modulus_gpa": 492.552, "mean_coordination": 4.3, "mean_bond_length_angstrom": 1.619, "formation_energy_ev_per_atom": -0.515, "pressure_gpa": 13.066, "bulk_modulus_gpa": 285.287, "shear_modulus_gpa": 203.156, "failures": [], "structure_from_the_learned_potential": {"cubic_cell_side_angstrom": 8.841, "positions_angstrom": {"B": [[3.504, 3.922, 6.792], [2.122, 6.908, 0.734], [2.913, 6.128, 4.72], [3.719, 8.66, 7.748], [5.833, 7.076, 3.07], [6.57, 5.619, 7.342], [7.285, 1.581, 8.76], [2.527, 1.191, 3.045], [3.722, 4.441, 8.328], [6.61, 6.419, 1.087], [5.156, 7.534, 5.745], [7.121, 4.068, 0.425], [1.169, 5.423, 3.789], [0.328, 1.258, 2.763], [7.399, 4.975, 2.961], [1.337, 1.023, 5.086], [8.639, 3.211, 4.305], [4.313, 2.501, 6.517], [1.706, 8.38, 3.183], [1.432, 1.72, 0.562], [2.515, 5.586, 8.466], [2.762, 7.029, 2.282], [0.899, 0.053, 7.372], [4.788, 2.787, 4.626], [4.655, 6.231, 4.824], [4.587, 7.278, 7.359], [4.279, 5.036, 0.857], [6.226, 5.801, 4.026], [1.027, 4.703, 6.283], [3.839, 1.491, 5.268], [4.077, 0.747, 1.15], [4.913, 1.7, 7.85], [1.22, 4.137, 8.837], [3.231, 1.104, 6.802], [3.757, 5.629, 7.25], [7.734, 3.402, 7.008], [2.675, 8.641, 0.3], [5.421, 0.297, 5.145], [4.096, 3.305, 0.677], [0.085, 5.688, 1.529], [2.749, 7.243, 7.943], [2.311, 3.246, 4.677], [5.794, 6.694, 8.406], [1.632, 2.493, 7.1], [7.282, 0.876, 6.796], [3.603, 7.631, 4.777], [4.618, 7.386, 1.909], [3.973, 8.716, 5.951], [5.429, 8.408, 8.441], [3.452, 8.294, 3.167], [3.965, 4.924, 5.501], [6.472, 7.399, 4.641], [7.455, 0.871, 4.181], [3.548, 4.584, 3.104], [0.431, 6.517, 7.92], [8.254, 7.516, 2.996], [6.164, 6.014, 5.693], [1.794, 7.252, 5.633], [7.23, 2.494, 2.323], [0.162, 8.472, 0.894], [6.648, 0.045, 1.634], [1.221, 3.461, 2.332], [8.678, 8.288, 5.354], [5.091, 1.413, 3.454]], "H": [[7.822, 4.765, 5.487], [8.175, 6.557, 7.417], [8.313, 1.744, 2.094], [6.328, 2.104, 5.456], [5.283, 0.167, 3.947], [5.83, 3.335, 4.816]], "N": [[1.402, 5.812, 5.265], [1.225, 8.343, 4.772], [7.885, 2.095, 7.447], [1.072, 5.147, 7.774], [6.114, 0.795, 7.866], [1.18, 3.842, 3.775], [0.521, 6.896, 0.581], [3.908, 0.875, 2.656], [7.611, 3.55, 3.278], [6.636, 1.12, 5.431], [2.664, 5.787, 3.243], [7.376, 5.202, 1.366], [7.037, 2.756, 0.89], [8.438, 3.98, 5.75], [6.983, 7.487, 2.133], [2.011, 3.569, 6.178], [1.224, 0.367, 0.05], [1.533, 2.015, 2.047], [2.514, 1.746, 4.458], [6.56, 1.221, 2.891], [7.09, 4.379, 7.842], [3.706, 3.881, 4.388], [4.006, 4.083, 1.906], [0.903, 4.413, 1.35], [1.512, 7.484, 7.121], [5.086, 6.229, 0.941], [8.812, 6.031, 3.039], [4.367, 1.996, 0.371], [7.71, 8.127, 4.309], [0.407, 8.585, 2.43], [1.484, 2.78, 8.478], [1.633, 1.15, 6.598], [0.027, 1.631, 4.261], [5.203, 8.615, 1.088], [8.4, 8.716, 6.654], [7.723, 0.351, 0.663]]}}, "structure_relaxed_by_dft": {"cubic_cell_side_angstrom": 8.841, "positions_angstrom": {"B": [[3.497, 4.013, 6.776], [2.085, 6.911, 0.741], [2.921, 6.131, 4.694], [3.651, 8.763, 7.851], [5.758, 7.123, 3.07], [6.614, 5.623, 7.327], [7.287, 1.576, 8.753], [2.54, 1.176, 3.042], [3.717, 4.443, 8.339], [6.578, 6.31, 1.358], [5.145, 7.545, 5.738], [7.149, 4.056, 0.412], [1.179, 5.393, 3.792], [0.317, 1.252, 2.738], [7.419, 4.989, 3.028], [1.328, 0.998, 5.084], [8.636, 3.198, 4.302], [4.333, 2.563, 6.516], [1.704, 8.335, 3.172], [1.44, 1.71, 0.567], [2.545, 5.602, 8.536], [2.749, 7.031, 2.281], [0.867, 0.051, 7.363], [4.777, 2.768, 4.581], [4.643, 6.182, 4.831], [4.52, 7.469, 7.351], [4.319, 5.068, 0.859], [6.162, 5.814, 4.014], [1.05, 4.703, 6.291], [3.827, 1.491, 5.29], [4.129, 0.779, 1.118], [4.92, 1.763, 7.836], [1.297, 4.139, 8.839], [3.199, 1.112, 6.814], [3.937, 5.793, 7.472], [7.772, 3.405, 7.005], [2.579, 8.579, 0.29], [5.406, 0.342, 5.133], [4.16, 3.33, 0.719], [0.1, 5.667, 1.535], [2.702, 7.262, 7.968], [2.294, 3.218, 4.673], [5.515, 6.489, 8.238], [1.573, 2.487, 7.103], [7.288, 0.89, 6.777], [3.576, 7.641, 4.779], [4.59, 7.416, 1.894], [3.983, 8.699, 5.978], [5.42, 8.464, 8.404], [3.417, 8.318, 3.171], [4.005, 4.803, 5.43], [6.474, 7.404, 4.655], [7.462, 0.87, 4.173], [3.538, 4.586, 3.09], [0.421, 6.501, 7.923], [8.266, 7.508, 3.006], [6.161, 6.071, 5.724], [1.803, 7.251, 5.639], [7.211, 2.503, 2.323], [0.142, 8.452, 0.895], [6.648, 0.028, 1.622], [1.241, 3.449, 2.337], [8.672, 8.269, 5.362], [5.124, 1.421, 3.427]], "H": [[7.83, 4.763, 5.496], [8.149, 6.543, 7.421], [8.344, 1.765, 2.039], [6.377, 2.124, 5.414], [5.28, 0.135, 3.944], [5.79, 3.344, 4.867]], "N": [[1.454, 5.795, 5.271], [1.212, 8.32, 4.774], [7.913, 2.092, 7.434], [1.085, 5.153, 7.765], [6.095, 0.814, 7.836], [1.177, 3.82, 3.779], [0.501, 6.882, 0.582], [3.932, 0.889, 2.622], [7.595, 3.548, 3.293], [6.643, 1.138, 5.409], [2.651, 5.764, 3.229], [7.417, 5.178, 1.365], [7.037, 2.751, 0.884], [8.445, 3.973, 5.748], [6.993, 7.459, 2.151], [2.02, 3.561, 6.187], [1.193, 0.359, 0.062], [1.564, 1.995, 2.058], [2.504, 1.718, 4.458], [6.565, 1.208, 2.877], [7.144, 4.387, 7.838], [3.681, 3.824, 4.317], [4.088, 4.133, 1.915], [0.93, 4.4, 1.356], [1.484, 7.477, 7.127], [5.175, 6.242, 0.914], [8.815, 6.012, 3.059], [4.388, 2.027, 0.367], [7.711, 8.133, 4.312], [0.408, 8.586, 2.431], [1.494, 2.761, 8.487], [1.608, 1.147, 6.594], [0.024, 1.617, 4.235], [5.231, 8.608, 1.044], [8.371, 8.696, 6.653], [7.706, 0.324, 0.649]]}}, "run_times": ["melt and quenches on learned NEPs in LAMMPS, and an anneal on PET-MAD-S 1.6, 6 runs (102 to 106 atoms): 5,806 to 6,211 s each on 4 vCPUs (AMD EPYC).", "r²SCAN+rVV10 relaxation in VASP, 6 runs (102 to 106 atoms): 343 to 1,263 s each on 16 vCPUs (AMD EPYC, Intel Xeon).", "r²SCAN response to a field in VASP, 4 runs (102 to 104 atoms): 439 to 918 s each on 16 vCPUs (AMD EPYC, Intel Xeon).", "r²SCAN+rVV10 force constants in VASP, 4 runs (102 to 104 atoms): 363 to 1,172 s each on 16 vCPUs (AMD EPYC, Intel Xeon).", "r²SCAN+rVV10 elastic constants in VASP, 6 runs (102 to 106 atoms): 447 to 1,070 s each on 16 vCPUs (AMD EPYC, Intel Xeon).", "HSE06 levels in VASP, 4 runs (102 to 104 atoms): 42 to 70 s each on 16 vCPUs (AMD EPYC, Intel Xeon).", "r²SCAN optical spectrum in VASP, 4 runs (102 to 104 atoms): 161 to 510 s each on 16 vCPUs (AMD EPYC, Intel Xeon)."]}